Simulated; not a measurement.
{"fragment": "H2", "formula": "H2", "face": "Ni₂Al₃(10-11)", "about": "Part of a network of reactions for the thermal atomic layer deposition of Ni2Al3 on itself. The slab was cut from the crystal at rev-vdW-DF2's lattice (a = 4.023, c = 4.895 Å), and is 8.5 Å thick, with its lowest 56% of atoms held and Al outermost. In rev-vdW-DF2 it had the lowest surface energy of 27 endings of 9 low-index faces that aren't polar, each in its smallest cell, at chemical potentials midway between those of the film's equilibria with its two neighbouring solids. In rev-vdW-DF2's tests of this slab with Cl, CO and an adatom, a finer k-mesh than the energies' moved an energy of adsorption by up to 0.01 eV (0.9%), a wider cell (where the site was the same) by 0.01 eV (0.9%), and more held layers by 0.04 eV (2.9%), where the percentages are of those energies' mean size.", "method": "Plane-wave PAW DFT. rev-vdW-DF2 made the structures and vibrations, from starts that learned potentials proposed, and r²SCAN+rVV10, optB88-vdW and RPBE are single points on those structures. optB88-vdW is close kin to rev-vdW-DF2, so their agreement shows little, and RPBE has no dispersion, so it binds large fragments too weakly. A star marks what is adsorbed. Each fragment is alone in its cell on a clean face, where a film that grows is crowded and rough. Energies are electronic, with no zero-point energy unless they say so. The slab is Al60Ni30, with its lowest 50 atoms held, in a cell of 1.21 nm² by 25 Å, with a dipole correction. Its k-mesh is 2×2 shifted for structures and 3×3 for energies, which are extrapolated from a Gaussian smearing of 0.2 eV. Each energy had a search for lower electronic states. rev-vdW-DF2's also tested for a magnet, and the other methods have spin only where it found one. Free molecules and solids were relaxed in rev-vdW-DF2 too, in cells and meshes of their own, and each method has one cutoff for them and the slab. Atoms count as bonded within 1.22 times the sum of their covalent radii plus 0.1 Å, and hollows of different stacking aren't told apart. Wavenumbers are with the slab held still, so by the reduced mass the stretch of a bond to one of its atoms is too low, by up to about half where that atom is much the lighter.", "search": "The learned potential PET-MAD relaxed 40 starts, which were made by bringing the free molecule down onto the face, so a form that lies behind a barrier isn't among them. It then tried 16 changes to the lowest. Another learned potential relaxed 48 more starts. DFT relaxed 5 of the proposed structures.", "known_errors": ["Against 9 binding energies of H, O and small molecules on Ru, Rh and Ir, derived from measurements, the mean absolute error was 0.33 eV (29% of the mean size) in rev-vdW-DF2, 0.49 (43%) in r²SCAN+rVV10, 0.33 (29%) in optB88-vdW and 0.29 (25%) in RPBE. In rev-vdW-DF2, all of them were too strong. RPBE's error is mostly that of NH₃ and two alkanes, which it binds too weakly or not at all. In rev-vdW-DF2, 7 differences between them of over 0.2 eV (0.61 on average) were 25% off, and 100% had the right sign. So rev-vdW-DF2 missed our pass mark (0.2 eV and 25%, with differences under 50% off and 85% right in sign). Trends between faces are barely tested. No measured case had a halogen, a precursor or a large ligand, or was on Mo or a compound.", "A random 75 early fragments were searched again, about three times as hard and from another seed. In rev-vdW-DF2 that found a state over 0.1 eV lower (3% of a mean formation energy) in 6 of them, by at most 0.8 eV. The larger ones among them had had about 50 to 65 starts on PET-MAD, where later ones have 112."], "adsorption_energy_eV": {"reaction": "H2(g) → H2*", "rev-vdW-DF2": -0.05, "r²SCAN+rVV10": -0.05, "optB88-vdW": -0.06, "RPBE": 0.01, "range": "0.07 eV, of values near zero (0.01 eV without RPBE)", "signs": "too near zero to tell"}, "desorption": {"about": "Whole, by detailed balance with an ideal gas, assuming that every collision sticks with no barrier, on 15 sites a nm². It may react sooner. The adsorbate's atoms vibrate harmonically on a rigid slab, with imaginary modes and those under 50 cm⁻¹ raised to that, which understates the entropy of what is loosely bound.", "°C": [200, 300, 400], "rev-vdW-DF2_zero_point_change_on_adsorbing_eV": 0.03, "free_energy_of_adsorption_at_10_Pa_eV": {"rev-vdW-DF2": [0.63, 0.76, 0.89], "optB88-vdW": [0.62, 0.75, 0.88]}, "log10_rate_constant_per_s": {"rev-vdW-DF2": [11.5, 11.4, 11.3], "optB88-vdW": [11.3, 11.3, 11.2], "range": [0.2, 0.1, 0.1]}, "unbound_at_this_structure_or_too_weakly_bound_for_a_rate_in": ["r²SCAN+rVV10", "RPBE"]}, "in_rev-vdW-DF2": {"bonded": "no bond to the slab", "bonds_to_the_slab_Å": "none, and the nearest contact is 3.40 Å", "own_bonds_Å": {"H1–H2": 0.75}, "bader_charge_e": -0.02, "bader_charges_e": {"H1": -0.01, "H2": -0.01}, "work_function_eV": {"clean": 3.87, "with_it": 3.84}, "largest_move_of_a_slab_atom_Å": 0.01, "wavenumbers_cm-1": "35i 61 83 165 174 4255", "structure_Å": "H1 0.00 0.00 3.28; H2 0.37 0.62 3.07"}, "run_times": ["a search for a fragment's poses with the learned potential PET-MAD (92 atoms): 219 s on 16 vCPUs (Intel Xeon).", "relaxations with a learned potential, and not DFT (92 atoms): 5 s on one shared H100.", "rev-vdW-DF2 relaxation of a slab, 6 runs (90 to 92 atoms): 31 to 196 s each on 16 vCPUs (AMD EPYC, Intel Xeon).", "rev-vdW-DF2 single point on a slab, with a search for lower electronic states, 3 runs (90 to 92 atoms): 43 to 650 s each on 16 vCPUs (Intel Xeon).", "r²SCAN+rVV10 single point on a slab, with a search for lower electronic states, 2 runs (90 to 92 atoms): 135 to 270 s each on 16 vCPUs (AMD EPYC, Intel Xeon).", "optB88-vdW single point on a slab, with a search for lower electronic states, 2 runs (90 to 92 atoms): 32 to 107 s each on 16 vCPUs (AMD EPYC, Intel Xeon).", "RPBE single point on a slab, with a search for lower electronic states, 2 runs (90 to 92 atoms): 42 to 88 s each on 16 vCPUs (AMD EPYC, Intel Xeon).", "rev-vdW-DF2 force constants of an adsorbate by finite differences in the DFT code (92 atoms): 157 s on 16 vCPUs (AMD EPYC)."]}